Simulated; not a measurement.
{"step": "CH2N* → HCN* + H*", "face": "Mo(111)", "about": "Part of a network of reactions for the thermal atomic layer deposition of Mo on itself. The slab was cut from the crystal at rev-vdW-DF2's lattice (a = 3.149 Å), and is 9.7 Å thick, with its lowest 50% of atoms held. In rev-vdW-DF2 its surface energy is 8% above that of the lowest face that was tried, (110). In rev-vdW-DF2's tests of this slab with Cl, CO and an adatom, a finer k-mesh than the energies' moved an energy of adsorption by up to 0.03 eV (1.5%), a wider cell (where the site was the same) by 0.010 eV (0.6%), and more held layers by 0.06 eV (3.7%), where the percentages are of those energies' mean size.", "method": "Plane-wave PAW DFT in our DFT code. rev-vdW-DF2 made the structures and vibrations, from starts that learned potentials proposed, and r²SCAN+rVV10, optB88-vdW and RPBE are single points on those structures. optB88-vdW is close kin to rev-vdW-DF2, so their agreement shows little, and RPBE has no dispersion, so it binds large fragments too weakly. A star marks what is adsorbed. Each fragment is alone in its cell on a clean face, where a film that grows is crowded and rough. Energies are electronic, with no zero-point energy unless they say so. The slab is Mo84, with its lowest 42 atoms held, in a cell of 1.20 nm² by 25 Å, with a dipole correction. Its k-mesh is 2×2 shifted for structures and 3×3 shifted for energies, which are extrapolated from a Gaussian smearing of 0.2 eV. Each energy had a search for lower electronic states. rev-vdW-DF2's also tested for a magnet, and the other methods have spin only where it found one. Wavenumbers are with the slab held still, so by the reduced mass the stretch of a bond to one of its atoms is too low, by up to about half where that atom is much the lighter. Reactants and products are each at their lowest found, and apart, from runs that aren't among those timed here. Atoms count as bonded within 1.22 times the sum of their covalent radii plus 0.1 Å, and hollows of different stacking aren't told apart.", "search": "The learned potential PET-MAD began 18 scans and 40 guesses with the bonds half made, and refined the lowest, which it also tried at 24 other places. Another learned potential climbed from 32 copies of the lowest tops. DFT tried 3 of the lowest paths, and a lower one may exist. Moves between sites and conformers are taken to be faster than the step. One calculator jumped between all these structures, which is the likely cause of any warning on its trajectory's energy.", "known_errors": ["Against 15 barriers of small molecules on Ru, Rh, Ir and NiAl, derived from measurements (three are those of functionals that match molecular beams, one of them RPBE), the mean absolute error was 0.41 eV (46% of the mean size) in rev-vdW-DF2, 0.50 (55%) in r²SCAN+rVV10, 0.35 (39%) in optB88-vdW and 0.16 (18%) in RPBE. On average rev-vdW-DF2 put the 7 from the gas 0.56 eV (77%) too low, the 5 splittings on the surface 0.29 eV (31%) too low and the 3 recombinations 0.28 eV (22%) too high. In rev-vdW-DF2, 29 differences between them of over 0.2 eV (0.87 on average) were 58% off, and 86% had the right sign. So rev-vdW-DF2 missed our pass mark (0.2 eV and 25%, with differences under 50% off and 85% right in sign). RPBE met it. Trends between faces are barely tested. No measured case had a halogen, a precursor or a large ligand, or was on Mo or a silicide.", "A random 162 steps were searched again on PET-MAD alone, about three times as hard and from another seed. In rev-vdW-DF2 its top was over 0.1 eV lower (about 14% of a typical barrier) in 24, and that much higher in 11. Only 10 of the lower ones were converged saddles that lead to the products, and those were at most 0.5 eV lower.", "As a test of the program alone, VASP made r²SCAN+rVV10 single points on the same structures for 1099 steps of smaller fragments without spin. Its barriers differed from our DFT code's by a mean 0.004 eV (0.6% of their mean size), and by at most 0.03."], "outcome": "The top is a saddle that was converged on DFT's forces, with a negative curvature along its mode. DFT relaxations from its two sides gave the structures before and after it. Those could stop at 0.05 eV/Å, so either may be a shelf and no true minimum.", "top_above_the_reactants_eV": {"rev-vdW-DF2": 0.49, "r²SCAN+rVV10": 0.47, "optB88-vdW": 0.58, "RPBE": 0.61, "range": "0.14 eV, 26% of their mean size (0.11 eV without RPBE)"}, "reaction_energy_eV": {"rev-vdW-DF2": -0.44, "r²SCAN+rVV10": -0.58, "optB88-vdW": -0.34, "RPBE": -0.31, "range": "0.27 eV, 65% of their mean size (0.24 eV without RPBE)", "signs": "agree"}, "rates": {"about": "By transition-state theory, at kT/h over the highest in free energy of the top and the two sides, with no tunnelling, diffusion or count of equivalent paths. Where two fragments meet, a constant is per site, and is to be multiplied by both coverages. The adsorbate's atoms vibrate harmonically on a rigid slab, with imaginary modes and those under 50 cm⁻¹ raised to that, which understates the entropy of what is loosely bound.", "°C": [200, 300, 400], "forward": {"rev-vdW-DF2_zero_point_change_to_the_top_eV": -0.17, "rev-vdW-DF2_prefactor_over_the_top_at_300_°C_per_s": "8.6e+12", "log10_rate_constant_per_s": {"rev-vdW-DF2": [9.5, 10.1, 10.6], "r²SCAN+rVV10": [9.7, 10.4, 10.8], "optB88-vdW": [8.5, 9.3, 9.9], "RPBE": [8.2, 9.1, 9.7], "range": [1.5, 1.3, 1.1], "range_without_RPBE": [1.2, 1.1, 0.9]}}, "backward": {"rev-vdW-DF2_zero_point_change_to_the_top_eV": 0.01, "rev-vdW-DF2_prefactor_over_the_top_at_300_°C_per_s": "7.6e+12", "log10_rate_constant_per_s": {"rev-vdW-DF2": [2.7, 4.5, 5.8], "r²SCAN+rVV10": [1.6, 3.6, 5.0], "optB88-vdW": [2.9, 4.6, 5.9], "RPBE": [3.0, 4.7, 6.0], "range": [1.4, 1.1, 1.0], "range_without_RPBE": [1.3, 1.0, 0.9]}}}, "in_rev-vdW-DF2": {"apart": {"CH2N*": "C to 1 Mo; N to 4 Mo", "HCN*": "C to 4 Mo; N to 4 Mo", "H*": "H to 2 Mo"}, "along_the_path": {"before": {"eV_against_the_top_on_the_structures_mesh": -0.49, "parting_C1–H2_Å": 1.1, "bonded": "C to 1 Mo; N to 4 Mo"}, "top": {"eV_against_the_top_on_the_structures_mesh": 0.0, "parting_C1–H2_Å": 1.44, "bonded": "C to 4 Mo; H to 1 Mo; N to 4 Mo"}, "after": {"eV_against_the_top_on_the_structures_mesh": -0.98, "parting_C1–H2_Å": 2.9, "bonded": "C to 4 Mo; H to 2 Mo; N to 4 Mo"}}, "at_the_top": {"bonds_to_the_slab_Å": {"C1–Mo(s)": [2.35, 2.46, 2.56, 2.67], "H2–Mo(s)": [1.84], "N4–Mo(s)": [2.15, 2.17, 2.19, 2.26]}, "own_bonds_Å": {"C1–H3": 1.11, "C1–N4": 1.43}, "bader_charge_e": -1.49, "bader_charges_e": {"C1": -0.1, "H2": -0.16, "H3": 0.04, "N4": -1.27}, "work_function_eV": {"clean": 4.27, "with_it": 4.16}, "d_band_centre_of_the_bonded_atoms_when_clean_eV": -0.16, "largest_move_of_a_slab_atom_Å": 0.14, "wavenumbers_cm-1": "965i 230 299 345 402 403 774 894 964 1135 1530 2868", "structure_Å": "C1 0.00 0.00 1.02; H2 0.50 -1.35 1.07; H3 -0.11 0.20 2.10; N4 1.17 0.56 0.42; Mo(s) 0.67 -0.10 -1.56; Mo(s) -1.90 0.39 -0.64; Mo(s) -0.19 2.23 0.00; Mo(s) -0.92 -1.93 0.05; Mo(s) 2.43 1.95 -0.67; Mo(s) 3.09 -0.56 0.01"}}, "run_times": ["a search for a fragment's poses with the learned potential PET-MAD (88 atoms): 178 s on 16 vCPUs (Intel Xeon).", "a search for a step's saddles with the learned potential PET-MAD (88 atoms): 568 s on 16 vCPUs (Intel Xeon).", "rev-vdW-DF2 search for a saddle and its ends in our DFT code, with the learned potential PET-MAD choosing the steps (88 atoms): 1,041 s on 16 vCPUs (AMD EPYC).", "rev-vdW-DF2 relaxation of a slab in our DFT code (84 atoms): 71 s on 16 vCPUs (Intel Xeon).", "rev-vdW-DF2 single point on a slab in our DFT code, with a search for lower electronic states, 3 runs (84 to 88 atoms): 55 to 929 s each on 16 vCPUs (AMD EPYC, Intel Xeon).", "r²SCAN+rVV10 single point on a slab in our DFT code, with a search for lower electronic states, 2 runs (84 to 88 atoms): 183 to 207 s each on 16 vCPUs (AMD EPYC).", "optB88-vdW single point on a slab in our DFT code, with a search for lower electronic states, 2 runs (84 to 88 atoms): 81 to 206 s each on 16 vCPUs (Intel Xeon).", "RPBE single point on a slab in our DFT code, with a search for lower electronic states, 2 runs (84 to 88 atoms): 124 to 168 s each on 16 vCPUs (Intel Xeon).", "searches for saddles and their ends with a learned potential, and not DFT (88 atoms): 20 s on one shared H100.", "rev-vdW-DF2 force constants of an adsorbate by finite differences in our DFT code (88 atoms): 594 s on 16 vCPUs (AMD EPYC)."]}